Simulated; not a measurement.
{"formula": "K6Co2O7", "space_group": "P2_1/c", "property": "magnetic ordering temperature, exchange couplings and magnons", "method": {"name": "r²SCAN linear response, with a classical Monte Carlo", "program": "The DFT code and UppASD 6.0.2", "known_error": "On insulators it came within a fifth of the measured ordering temperature for 10 of 16 in our first test, but within a quarter for only 3 of 11 in a second, where it gave 0.5 to 5 times the measured one."}, "notes": ["The spins are turned slightly, with all the electrons free to relax, and the energy is mapped on E = −Σ J e·e over pairs of unit vectors, so a positive J favours parallel spins.", "The response is on a k-mesh of 40 points, with 312 empty bands and a smearing of 0.05 eV.", "The response leaves out the U with which the crystal was relaxed.", "The Curie–Weiss temperature is much rougher than an ordering temperature, and can have the wrong sign where couplings compete.", "A coupling's neighbours are the number of such pairs that an atom of its first site has, on average.", "With the same couplings, quantum spins S would have mean-field and Curie–Weiss temperatures (S + 1)/S times as large as these classical ones.", "An element's sites are numbered as they come in the structure.", "The remaining notes are on the crystal's structure and ground state.", "In our tests on oxides, the gap in r²SCAN with a U missed measured ones by 0.5 eV on average, and was about as often too wide as too narrow.", "r²SCAN+U can choose the wrong magnetic order, or give one to a crystal that really has none."], "structure": {"cell": {"a": 6.551, "b": 9.07, "c": 11.023, "beta": 124.07}, "sites": [["K", "4e", 0.0808, 0.204, 0.2134], ["K", "4e", 0.3046, 0.5259, 0.0591], ["K", "4e", 0.4385, 0.1513, 0.0703], ["Co", "4e", 0.1883, 0.6428, 0.6357], ["O", "2a", 0, 0, 0], ["O", "4e", 0.0041, 0.1987, 0.4303], ["O", "4e", 0.2508, 0.5922, 0.8087], ["O", "4e", 0.4658, 0.6655, 0.6428]], "relaxed_in": "r²SCAN+U (U = 2.3 eV on Co)", "starting_structure": "a calculated one from the Materials Project"}, "values": {"neel_temperature_K": null, "mean_field_temperature_K": null, "curie_weiss_temperature_K": -585, "model_keeps_the_order": true, "magnon_bandwidth_meV": null, "mean_spins_with_what_they_induce_μB": {"Co": 4.73}, "chief_couplings": [{"pair": "Co–Co", "distance_Å": 3.67, "neighbours": 1, "spins": "opposed", "J_meV": -148.0}, {"pair": "Co–Co", "distance_Å": 5.66, "neighbours": 2, "spins": "opposed", "J_meV": -0.39}, {"pair": "Co–Co", "distance_Å": 6.32, "neighbours": 2, "spins": "opposed", "J_meV": -0.7}]}, "ground_state": {"method": "r²SCAN+U", "program": "dft", "energy_above_hull_meV_per_atom": 0, "magnetic_order": "antiferromagnetic"}, "notes_on_the_results": {"notes": ["In this calculation it is an insulator. The moments on O2 (0.42 μB), O3 (0.42 μB) and O4 (0.41 μB) count as induced, and not as spins.", "All of one atom's couplings add up to: Co +150 meV. In such a sum each counts as positive where it favours this order. The model fades them out between 7 and 14 Å, and each sum is of the faded ones, though the chief couplings are given whole. In the model, parallel spins lie 151 meV per spin above this order, with the structure held.", "In the model this order is stable against every small turn, so no spiral, canting or other order lies lower.", "In a classical Monte Carlo (UppASD) it is disordered even at a twenty-fifth of the 582 K of mean field, so no ordering temperature or magnons are given. Its couplings of over a twentieth of the strongest join the spins only into small groups."]}, "run_times": {"this_property": ["r²SCAN single point (30 atoms, 36 k-points, spin-polarised, light settings): 25 s on 16 vCPUs (AMD EPYC).", "r²SCAN single point with exchange couplings (30 atoms, 40 k-points, spin-polarised): 10 min on 16 vCPUs (AMD EPYC).", "UppASD, classical Heisenberg Monte Carlo temperature scan with the model's ground state and spin waves (4 spins and 158 couplings per cell, supercells of some thousands of spins): 5 s on 16 vCPUs (Intel Xeon).", "Together these used 2.9 vCPU-hours."]}}